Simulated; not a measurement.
{"formula": "K3Cu2NiBr9", "space_group": "C2/m", "property": "magnetic ground state among collinear orders", "method": {"name": "r²SCAN+U+rVV10 (U = 3 eV on Cu and 2.4 eV on Ni)", "program": "dft", "known_error": "On oxides and halides with a U in our tests, it told rightly whether a magnet has a net moment or is an antiferromagnet in 158 of 184, missed measured ordered moments by 0.3 μB on average, and gave an order to 10 of 11 that really have none. Its competing phases and elements may have used any of our builds. Put on one zero, their energies agreed within 0.13 meV per atom in nine of ten, but about one magnetic run in fifty ended in another state."}, "notes": ["The moments are spins alone, and a site's is that within a sphere whose radius is about 0.4 of its atom's shortest bond.", "A label such as Br4 counts that element's sites, in the structure's order.", "In our tests on five chlorides and bromides, the gap in r²SCAN with a U was up to 1.5 eV too narrow.", "Where Cu is beyond divalent, the gap and the moments can be false: r²SCAN with a U gave both to LaCuO₃, whose films are paramagnetic metals (Wang et al., arXiv:2504.07369, 2025).", "With a U, an order of the d orbitals can distort a crystal far more than it really does."], "caution": "Some of these results are doubtful; see the notes after them.", "structure": {"cell": {"a": 13.074, "b": 7.009, "c": 8.842, "beta": 94.06}, "sites": [["K", "2a", 0, 0, 0], ["K", "4i", 0.3378, 0, 0.6779], ["Cu", "4i", 0.3408, 0, 0.1618], ["Ni", "2c", 0, 0, 0.5], ["Br", "2b", 0, 0.5, 0], ["Br", "4e", 0.25, 0.25, 0], ["Br", "4i", 0.1302, 0, 0.3183], ["Br", "8j", 0.1112, 0.257, 0.6471]], "relaxed_in": "r²SCAN+U+rVV10 (U = 3 eV on Cu and 2.4 eV on Ni)", "starting_structure": "a calculated one from the Alexandria database"}, "values": {"magnetic_order": "antiferromagnetic", "kind_of_order_is_decided_in_this_method": false, "net_moment_μB_per_formula_unit": 0.0, "site_moments_μB": {"Cu": [0.32, -0.32], "Ni": [1.54, -1.54], "Br4": [0.05, -0.05]}, "list_of_orders": [{"order": "parallel spins on Ni with Cu opposed", "energy_meV_per_magnetic_atom": 0}, {"order": "the ground state's order (spins opposed in 1/3 of the Ni–Ni pairs at 7.20 Å and half at 8.79 Å)", "energy_meV_per_magnetic_atom": 5.7}, {"order": "spins opposed in none of the Ni–Ni pairs at 7.20 Å and all at 8.79 Å", "energy_meV_per_magnetic_atom": 37}, {"order": "spins opposed in 2/3 of the Ni–Ni pairs at 7.20 Å and none at 8.79 Å", "energy_meV_per_magnetic_atom": 51}]}, "ground_state": {"method": "r²SCAN+U+rVV10", "program": "dft", "energy_above_hull_meV_per_atom": 61}, "notes_on_the_results": {"notes": ["By their coarse meshes of k-points, the list's energies can be several meV off.", "The crystal's relaxation began in space group P-3m1 with 15 atoms in the primitive cell, and didn't keep that symmetry.", "The magnetic order is undecided, since the orders that were compared may have ended in different structures or states. The values are for the one that ends lowest. Spins are parallel out to 7.01 Å, and opposed in half of the Ni–Ni pairs at 7.42 Å and in none at 8.83 Å. The pairs that Br bridges at over 140° are Cu–Br–Ni at 4.97 Å (159°) and 5.54 Å (164°), 5/6 opposed; and Cu–Br–Cu at 5.01 Å (180°) and 5.22 Å (180°), 5/6 opposed.", "This is the lowest state found from 14 collinear starts. The list's distances and energies, per Ni, are from rougher runs with fewer k-points, on the structure relaxed from parallel spins. With the two compared states relaxed and with the full k-points, this state lies 72 meV per Ni below the state whose large Ni spins are parallel. The list leaves out further states, from +59 up.", "This order ends lower than in the list, after a relaxation that strains the crystal by up to 6.6% and shifts atoms by up to 0.46 Å.", "The spins lie far apart for so large a coupling. So the final difference probably comes from a distortion or a state that only one of the orders reached.", "The electrons with a U may settle in several states, and this is the lowest that a search found in this cell. The orbitals with a U have less symmetry than the starting structure, and the atoms were free to follow."]}}